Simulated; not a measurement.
{"series": "Wet etching of SiH₃–H, with 3 further water molecules", "what_changes": "the etchant", "about": "These values are gathered from the members' own records, and the series may have further members that aren't given here. A pair of members is compared in the methods that have both. The methods disagree on it if two put it in opposite orders, each by more than any stated margin, and it's otherwise too close to tell if one is within that margin. Signs are counted likewise. A percentage is null where the mean size is within the margin. Agreement between methods doesn't show that they're right.", "quantities": [{"quantity": "the free-energy barrier at 25 °C, in kJ/mol, as the largest rise from the separate reactants, their complex or an intermediate", "methods_and_checks": ["Each cluster is a free molecule, whose name gives the bond that breaks after a dash, or as atoms 1 and 2 of its SMILES, and one step's rate isn't a film's etch rate. The functionals' values are def2-TZVPD single points by PySCF 2.15.1, in SMD water unless another continuum is named, on B3LYP-D4's structures, which a learned potential proposed, and with B3LYP-D4's vibrations. Any CCSD(T) is Psi4 1.11's DLPNO, with MP2's correction to the basis limit and ωB97M-V's solvation. The separate reactants are the cluster alone, and the etchant with its waters, each at 1 mol/L but for water, which is pure. Every method's barrier is along the path whose top is the lowest found by ωB97M-V, though it may start from a minimum beside that path, and every method's highest free energy is on that same path, which needn't be the lowest by the other methods. These calculations missed their check against measurements. ωB97M-V's barriers are 13 kJ/mol (17%) off on average for molecules in water, and order 49 of 53 clearly different pairs rightly, but its differences are about as far off as the measured ones are large. Against films' etch rates it's 27 kJ/mol (30%) off for Si, Ge and their compounds, and 44 (54%) too low for metals' oxides. It orders only 24 of 35 clear pairs of films rightly, and wrongly makes nitride faster than silica in dilute HF, and Ge slower than Si in H₂O₂.", {"for": ["OH⁻", "H₃O⁺ (hydrolysis)", "water, helped by H₃PO₄", "water, helped by NH₃", "OH⁻ with N(CH₃)₄⁺"], "about": "Water's own path also runs in such a bath, so a barrier above water's doesn't mean that this etchant slows the step."}, {"for": ["H₃O⁺ (hydrolysis)"], "about": "H₃O⁺ has to stay beside the bond, and one of its own few waters attacks, so its barrier is probably higher than in a bath. "}, {"for": ["HF with H₃O⁺", "F⁻ with NH₄⁺", "HF₂⁻ with NH₄⁺", "OH⁻ with N(CH₃)₄⁺", "H₂O₂ with HF, as an oxidant", "H₂O₂ with F⁻, as an oxidant", "H₂O₂ with NH₃, as an oxidant", "H₂O₂ with HCl, as an oxidant", "peracetic acid with HF, as an oxidant", "H₂SO₅, as an oxidant"], "about": "The etchant's parts start together, and the cost of bringing them together from a dilute bath is left out."}, {"for": ["H₂O₂, as an oxidant", "HO₂⁻, as an oxidant", "peracetic acid, as an oxidant", "H₂O₂ with HF, as an oxidant", "H₂O₂ with F⁻, as an oxidant", "H₂O₂ with NH₃, as an oxidant", "H₂O₂ with HCl, as an oxidant", "peracetic acid with HF, as an oxidant", "H₂SO₅, as an oxidant"], "about": "In our oxidations by peroxides, ωB97M-V is on average 14 kJ/mol (about 12% of the barrier) above CCSD(T) at 100 highest saddles whose O–O is over 1.7 Å, by up to 49, but on average level with it at 292 shorter ones. So a barrier with a long O–O is probably too high, and its choice between two mechanisms with unlike O–O lengths is unreliable."}, {"for": ["H₂O₂, as an oxidant", "HO₂⁻, as an oxidant", "peracetic acid, as an oxidant", "H₂O₂ with HF, as an oxidant", "H₂O₂ with F⁻, as an oxidant", "H₂O₂ with NH₃, as an oxidant", "H₂O₂ with HCl, as an oxidant", "peracetic acid with HF, as an oxidant", "H₂SO₅, as an oxidant", "ClO⁻, as an oxidant"], "about": "The products' complex is the lowest oxidised form that was found, which may lie further steps beyond the last saddle."}, {"for": ["ClO⁻, as an oxidant"], "about": "The search sought only the transfer of the oxidant's O, and not of its Cl, which may be much faster."}], "members": [{"member": "water", "note": "Direct.", "ωB97M-V": 130.1, "PBE0-D3(BJ)": 117.8, "r²SCAN-D4": 110.5, "LC-ωPBE-D3(BJ)": 126.4, "CCSD(T)": 144.6, "ωB97M-V in C-PCM": 137.9}, {"member": "OH⁻", "note": "Associative.", "ωB97M-V": 65.7, "PBE0-D3(BJ)": 63.9, "r²SCAN-D4": 60.7, "LC-ωPBE-D3(BJ)": 72.5, "CCSD(T)": 73.6, "ωB97M-V in C-PCM": 63.8}, {"member": "H₃O⁺ (hydrolysis)", "note": "Direct.", "PBE0-D3(BJ)": 124.2, "r²SCAN-D4": 116.9, "LC-ωPBE-D3(BJ)": 131.9, "CCSD(T)": 137.9, "ωB97M-V in C-PCM": 128.6}, {"member": "HF", "note": "Associative.", "ωB97M-V": 83.5, "PBE0-D3(BJ)": 81.3, "r²SCAN-D4": 76.7, "LC-ωPBE-D3(BJ)": 83.2, "CCSD(T)": 97.0, "ωB97M-V in C-PCM": 94.6}, {"member": "F⁻", "note": "Associative.", "PBE0-D3(BJ)": 100.2, "r²SCAN-D4": 90.8, "LC-ωPBE-D3(BJ)": 112.1, "CCSD(T)": 115.3, "ωB97M-V in C-PCM": 101.9}, {"member": "HF₂⁻", "note": "Associative.", "ωB97M-V": 79.3, "PBE0-D3(BJ)": 76.7, "r²SCAN-D4": 74.9, "LC-ωPBE-D3(BJ)": 82.3, "CCSD(T)": 89.3, "ωB97M-V in C-PCM": 75.4}, {"member": "HF with H₃O⁺", "note": "Direct. Its zero leaves out the coming together of HF and H₃O⁺ from a dilute bath, whose free energy is +21 kJ/mol by ωB97M-V at 1 mol/L, from three waters round each.", "ωB97M-V": 96.2, "PBE0-D3(BJ)": 91.7, "r²SCAN-D4": 85.6, "LC-ωPBE-D3(BJ)": 98.2, "CCSD(T)": 104.5, "ωB97M-V in C-PCM": 109.9}, {"member": "F⁻ with NH₄⁺", "note": "Associative. Its zero leaves out the coming together of F⁻ and NH₄⁺ from a dilute bath, whose free energy is −6 kJ/mol by ωB97M-V at 1 mol/L, from three waters round each.", "ωB97M-V": 99.1, "PBE0-D3(BJ)": 90.2, "r²SCAN-D4": 85.3, "LC-ωPBE-D3(BJ)": 105.3, "CCSD(T)": 106.0, "ωB97M-V in C-PCM": 90.1}, {"member": "HF₂⁻ with NH₄⁺", "note": "Associative. Its zero leaves out the coming together of HF₂⁻ and NH₄⁺ from a dilute bath, whose free energy is +11 kJ/mol by ωB97M-V at 1 mol/L, from three waters round each.", "ωB97M-V": 71.8, "PBE0-D3(BJ)": 68.0, "r²SCAN-D4": 67.1, "LC-ωPBE-D3(BJ)": 73.8, "CCSD(T)": 80.4, "ωB97M-V in C-PCM": 76.2}, {"member": "water, helped by H₃PO₄", "note": "Direct.", "ωB97M-V": 130.3, "PBE0-D3(BJ)": 116.7, "r²SCAN-D4": 109.3, "LC-ωPBE-D3(BJ)": 125.9, "CCSD(T)": 142.7, "ωB97M-V in C-PCM": 136.0}, {"member": "water, helped by NH₃", "note": "Associative. Its record lists a doubt.", "ωB97M-V": 94.3, "PBE0-D3(BJ)": 88.9, "LC-ωPBE-D3(BJ)": 94.3, "CCSD(T)": 109.7, "ωB97M-V in C-PCM": 97.1}, {"member": "OH⁻ with N(CH₃)₄⁺", "note": "Associative. Its zero leaves out the coming together of C₄H₁₂N⁺ and OH⁻ from a dilute bath, whose free energy is +6 kJ/mol by ωB97M-V at 1 mol/L, from three waters round each. Its record lists a doubt.", "ωB97M-V": 45.1, "PBE0-D3(BJ)": 46.7, "r²SCAN-D4": 46.9, "LC-ωPBE-D3(BJ)": 49.5, "ωB97M-V in C-PCM": 48.4}, {"member": "NH₂O⁻", "note": "Associative.", "ωB97M-V": 76.2, "PBE0-D3(BJ)": 70.1, "r²SCAN-D4": 63.5, "LC-ωPBE-D3(BJ)": 79.9, "CCSD(T)": 85.8, "ωB97M-V in C-PCM": 72.9}, {"member": "H₂O₂, as an oxidant", "note": "Oxidation in one step.", "ωB97M-V": 141.4, "PBE0-D3(BJ)": 127.7, "r²SCAN-D4": 99.3, "LC-ωPBE-D3(BJ)": 159.8, "CCSD(T)": 144.5, "ωB97M-V in C-PCM": 143.1}, {"member": "HO₂⁻, as an oxidant", "note": "Oxidation in several steps.", "ωB97M-V": 95.7, "PBE0-D3(BJ)": 79.9, "r²SCAN-D4": 48.9, "LC-ωPBE-D3(BJ)": 118.3, "ωB97M-V in C-PCM": 88.5}, {"member": "peracetic acid, as an oxidant", "note": "Oxidation in one step.", "ωB97M-V": 136.9, "PBE0-D3(BJ)": 118.4, "r²SCAN-D4": 91.4, "LC-ωPBE-D3(BJ)": 151.7, "CCSD(T)": 135.6, "ωB97M-V in C-PCM": 146.5}, {"member": "H₂O₂ with HF, as an oxidant", "note": "Oxidation in one step. Its zero leaves out the coming together of HF and H₂O₂ from a dilute bath, whose free energy is +10 kJ/mol by ωB97M-V at 1 mol/L, from three waters round each.", "ωB97M-V": 139.8, "PBE0-D3(BJ)": 125.6, "r²SCAN-D4": 98.9, "LC-ωPBE-D3(BJ)": 157.1, "CCSD(T)": 142.1, "ωB97M-V in C-PCM": 143.6}, {"member": "H₂O₂ with F⁻, as an oxidant", "note": "Oxidation in several steps. Its zero leaves out the coming together of F⁻ and H₂O₂ from a dilute bath, whose free energy is −6 kJ/mol by ωB97M-V at 1 mol/L, from three waters round each.", "ωB97M-V": 140.5, "PBE0-D3(BJ)": 121.0, "r²SCAN-D4": 89.1, "LC-ωPBE-D3(BJ)": 161.0, "CCSD(T)": 136.4, "ωB97M-V in C-PCM": 128.5}, {"member": "H₂O₂ with NH₃, as an oxidant", "note": "Oxidation in several steps. Its zero leaves out the coming together of NH₃ and H₂O₂ from a dilute bath, whose free energy is +3 kJ/mol by ωB97M-V at 1 mol/L, from three waters round each.", "ωB97M-V": 112.0, "PBE0-D3(BJ)": 96.1, "r²SCAN-D4": 65.0, "LC-ωPBE-D3(BJ)": 130.5, "CCSD(T)": 105.8, "ωB97M-V in C-PCM": 114.5}, {"member": "H₂O₂ with HCl, as an oxidant", "note": "Oxidation in one step. Its zero leaves out the coming together of Cl⁻, H₃O⁺ and H₂O₂ from a dilute bath, whose free energy is +42 kJ/mol by ωB97M-V at 1 mol/L, from three waters round each. Its record lists a doubt.", "ωB97M-V": 147.7, "PBE0-D3(BJ)": 134.9, "LC-ωPBE-D3(BJ)": 166.2, "CCSD(T)": 145.8, "ωB97M-V in C-PCM": 151.6}, {"member": "peracetic acid with HF, as an oxidant", "note": "Oxidation in one step. Its zero leaves out the coming together of C₂H₄O₃ and HF from a dilute bath, whose free energy is +7 kJ/mol by ωB97M-V at 1 mol/L, from three waters round each.", "ωB97M-V": 139.7, "PBE0-D3(BJ)": 116.0, "r²SCAN-D4": 84.9, "LC-ωPBE-D3(BJ)": 154.0, "CCSD(T)": 136.4, "ωB97M-V in C-PCM": 151.1}, {"member": "H₂SO₅, as an oxidant", "note": "Oxidation in one step. Its zero leaves out the coming together of HSO₅⁻ and H₃O⁺ from a dilute bath, whose free energy is +20 kJ/mol by ωB97M-V at 1 mol/L, from three waters round each. Its record lists a doubt.", "ωB97M-V": 154.0, "PBE0-D3(BJ)": 122.3, "r²SCAN-D4": 88.0, "LC-ωPBE-D3(BJ)": 174.5, "CCSD(T)": 126.2, "ωB97M-V in C-PCM": 160.2}, {"member": "ClO⁻, as an oxidant", "note": "Oxidation in several steps.", "ωB97M-V": 93.8, "PBE0-D3(BJ)": 75.2, "LC-ωPBE-D3(BJ)": 119.0, "CCSD(T)": 89.4, "ωB97M-V in C-PCM": 90.4}]}, {"quantity": "the path's highest free energy above the separate reactants at 25 °C, in kJ/mol", "methods_and_checks": ["Each cluster is a free molecule, whose name gives the bond that breaks after a dash, or as atoms 1 and 2 of its SMILES, and one step's rate isn't a film's etch rate. The functionals' values are def2-TZVPD single points by PySCF 2.15.1, in SMD water unless another continuum is named, on B3LYP-D4's structures, which a learned potential proposed, and with B3LYP-D4's vibrations. Any CCSD(T) is Psi4 1.11's DLPNO, with MP2's correction to the basis limit and ωB97M-V's solvation. The separate reactants are the cluster alone, and the etchant with its waters, each at 1 mol/L but for water, which is pure. Every method's barrier is along the path whose top is the lowest found by ωB97M-V, though it may start from a minimum beside that path, and every method's highest free energy is on that same path, which needn't be the lowest by the other methods. These calculations missed their check against measurements. ωB97M-V's barriers are 13 kJ/mol (17%) off on average for molecules in water, and order 49 of 53 clearly different pairs rightly, but its differences are about as far off as the measured ones are large. Against films' etch rates it's 27 kJ/mol (30%) off for Si, Ge and their compounds, and 44 (54%) too low for metals' oxides. It orders only 24 of 35 clear pairs of films rightly, and wrongly makes nitride faster than silica in dilute HF, and Ge slower than Si in H₂O₂.", {"for": ["OH⁻", "H₃O⁺ (hydrolysis)", "water, helped by H₃PO₄", "water, helped by NH₃", "OH⁻ with N(CH₃)₄⁺"], "about": "Water's own path also runs in such a bath, so a barrier above water's doesn't mean that this etchant slows the step."}, {"for": ["H₃O⁺ (hydrolysis)"], "about": "H₃O⁺ has to stay beside the bond, and one of its own few waters attacks, so its barrier is probably higher than in a bath. "}, {"for": ["HF with H₃O⁺", "F⁻ with NH₄⁺", "HF₂⁻ with NH₄⁺", "OH⁻ with N(CH₃)₄⁺", "H₂O₂ with HF, as an oxidant", "H₂O₂ with F⁻, as an oxidant", "H₂O₂ with NH₃, as an oxidant", "H₂O₂ with HCl, as an oxidant", "peracetic acid with HF, as an oxidant", "H₂SO₅, as an oxidant"], "about": "The etchant's parts start together, and the cost of bringing them together from a dilute bath is left out."}, {"for": ["H₂O₂, as an oxidant", "HO₂⁻, as an oxidant", "peracetic acid, as an oxidant", "H₂O₂ with HF, as an oxidant", "H₂O₂ with F⁻, as an oxidant", "H₂O₂ with NH₃, as an oxidant", "H₂O₂ with HCl, as an oxidant", "peracetic acid with HF, as an oxidant", "H₂SO₅, as an oxidant"], "about": "In our oxidations by peroxides, ωB97M-V is on average 14 kJ/mol (about 12% of the barrier) above CCSD(T) at 100 highest saddles whose O–O is over 1.7 Å, by up to 49, but on average level with it at 292 shorter ones. So a barrier with a long O–O is probably too high, and its choice between two mechanisms with unlike O–O lengths is unreliable."}, {"for": ["H₂O₂, as an oxidant", "HO₂⁻, as an oxidant", "peracetic acid, as an oxidant", "H₂O₂ with HF, as an oxidant", "H₂O₂ with F⁻, as an oxidant", "H₂O₂ with NH₃, as an oxidant", "H₂O₂ with HCl, as an oxidant", "peracetic acid with HF, as an oxidant", "H₂SO₅, as an oxidant", "ClO⁻, as an oxidant"], "about": "The products' complex is the lowest oxidised form that was found, which may lie further steps beyond the last saddle."}, {"for": ["ClO⁻, as an oxidant"], "about": "The search sought only the transfer of the oxidant's O, and not of its Cl, which may be much faster."}], "members": [{"member": "water", "ωB97M-V": 130.1, "PBE0-D3(BJ)": 117.8, "r²SCAN-D4": 110.5, "LC-ωPBE-D3(BJ)": 126.4, "CCSD(T)": 144.6, "ωB97M-V in C-PCM": 137.9}, {"member": "OH⁻", "ωB97M-V": 65.7, "PBE0-D3(BJ)": 63.9, "r²SCAN-D4": 60.7, "LC-ωPBE-D3(BJ)": 72.5, "CCSD(T)": 73.6, "ωB97M-V in C-PCM": 63.8}, {"member": "H₃O⁺ (hydrolysis)", "PBE0-D3(BJ)": 124.2, "r²SCAN-D4": 116.9, "LC-ωPBE-D3(BJ)": 131.9, "CCSD(T)": 137.9, "ωB97M-V in C-PCM": 128.6}, {"member": "HF", "ωB97M-V": 83.5, "PBE0-D3(BJ)": 81.3, "r²SCAN-D4": 76.7, "LC-ωPBE-D3(BJ)": 83.2, "CCSD(T)": 97.0, "ωB97M-V in C-PCM": 94.6}, {"member": "F⁻", "PBE0-D3(BJ)": 100.2, "r²SCAN-D4": 90.8, "LC-ωPBE-D3(BJ)": 112.1, "CCSD(T)": 115.3, "ωB97M-V in C-PCM": 101.9}, {"member": "HF₂⁻", "ωB97M-V": 79.3, "PBE0-D3(BJ)": 76.7, "r²SCAN-D4": 74.9, "LC-ωPBE-D3(BJ)": 82.3, "CCSD(T)": 89.3, "ωB97M-V in C-PCM": 75.4}, {"member": "HF with H₃O⁺", "ωB97M-V": 96.2, "PBE0-D3(BJ)": 91.7, "r²SCAN-D4": 85.6, "LC-ωPBE-D3(BJ)": 98.2, "CCSD(T)": 104.5, "ωB97M-V in C-PCM": 109.9}, {"member": "F⁻ with NH₄⁺", "ωB97M-V": 99.1, "PBE0-D3(BJ)": 90.2, "r²SCAN-D4": 85.3, "LC-ωPBE-D3(BJ)": 105.3, "CCSD(T)": 106.0, "ωB97M-V in C-PCM": 90.1}, {"member": "HF₂⁻ with NH₄⁺", "ωB97M-V": 71.8, "PBE0-D3(BJ)": 68.0, "r²SCAN-D4": 67.1, "LC-ωPBE-D3(BJ)": 73.8, "CCSD(T)": 80.4, "ωB97M-V in C-PCM": 76.2}, {"member": "water, helped by H₃PO₄", "ωB97M-V": 130.3, "PBE0-D3(BJ)": 116.7, "r²SCAN-D4": 109.3, "LC-ωPBE-D3(BJ)": 125.9, "CCSD(T)": 142.7, "ωB97M-V in C-PCM": 136.0}, {"member": "water, helped by NH₃", "ωB97M-V": 94.3, "PBE0-D3(BJ)": 88.9, "LC-ωPBE-D3(BJ)": 94.3, "CCSD(T)": 109.7, "ωB97M-V in C-PCM": 97.1}, {"member": "OH⁻ with N(CH₃)₄⁺", "ωB97M-V": 45.1, "PBE0-D3(BJ)": 46.7, "r²SCAN-D4": 46.9, "LC-ωPBE-D3(BJ)": 49.5, "ωB97M-V in C-PCM": 48.4}, {"member": "NH₂O⁻", "ωB97M-V": 76.2, "PBE0-D3(BJ)": 70.1, "r²SCAN-D4": 63.5, "LC-ωPBE-D3(BJ)": 79.9, "CCSD(T)": 85.8, "ωB97M-V in C-PCM": 72.9}, {"member": "H₂O₂, as an oxidant", "ωB97M-V": 141.4, "PBE0-D3(BJ)": 127.7, "r²SCAN-D4": 99.3, "LC-ωPBE-D3(BJ)": 159.8, "CCSD(T)": 144.5, "ωB97M-V in C-PCM": 143.1}, {"member": "HO₂⁻, as an oxidant", "ωB97M-V": 95.7, "PBE0-D3(BJ)": 79.9, "r²SCAN-D4": 48.9, "LC-ωPBE-D3(BJ)": 118.3, "ωB97M-V in C-PCM": 88.5}, {"member": "peracetic acid, as an oxidant", "ωB97M-V": 136.9, "PBE0-D3(BJ)": 118.4, "r²SCAN-D4": 91.4, "LC-ωPBE-D3(BJ)": 151.7, "CCSD(T)": 135.6, "ωB97M-V in C-PCM": 146.5}, {"member": "H₂O₂ with HF, as an oxidant", "ωB97M-V": 139.8, "PBE0-D3(BJ)": 125.6, "r²SCAN-D4": 98.9, "LC-ωPBE-D3(BJ)": 157.1, "CCSD(T)": 142.1, "ωB97M-V in C-PCM": 143.6}, {"member": "H₂O₂ with F⁻, as an oxidant", "ωB97M-V": 140.5, "PBE0-D3(BJ)": 121.0, "r²SCAN-D4": 89.1, "LC-ωPBE-D3(BJ)": 161.0, "CCSD(T)": 136.4, "ωB97M-V in C-PCM": 128.5}, {"member": "H₂O₂ with NH₃, as an oxidant", "ωB97M-V": 112.0, "PBE0-D3(BJ)": 96.1, "r²SCAN-D4": 65.0, "LC-ωPBE-D3(BJ)": 130.5, "CCSD(T)": 105.8, "ωB97M-V in C-PCM": 114.5}, {"member": "H₂O₂ with HCl, as an oxidant", "ωB97M-V": 147.7, "PBE0-D3(BJ)": 134.9, "LC-ωPBE-D3(BJ)": 166.2, "CCSD(T)": 145.8, "ωB97M-V in C-PCM": 151.6}, {"member": "peracetic acid with HF, as an oxidant", "ωB97M-V": 139.7, "PBE0-D3(BJ)": 116.0, "r²SCAN-D4": 84.9, "LC-ωPBE-D3(BJ)": 154.0, "CCSD(T)": 136.4, "ωB97M-V in C-PCM": 151.1}, {"member": "H₂SO₅, as an oxidant", "ωB97M-V": 154.0, "PBE0-D3(BJ)": 122.3, "r²SCAN-D4": 88.0, "LC-ωPBE-D3(BJ)": 174.5, "CCSD(T)": 126.2, "ωB97M-V in C-PCM": 160.2}, {"member": "ClO⁻, as an oxidant", "ωB97M-V": 93.8, "PBE0-D3(BJ)": 75.2, "LC-ωPBE-D3(BJ)": 119.0, "CCSD(T)": 89.4, "ωB97M-V in C-PCM": 90.4}]}, {"quantity": "the free energy of the whole reaction with the neutral reagent, between separate molecules with no explicit water at 25 °C, in kJ/mol", "methods_and_checks": ["Each cluster is a free molecule, whose name gives the bond that breaks after a dash, or as atoms 1 and 2 of its SMILES, and one step's rate isn't a film's etch rate. The functionals' values are def2-TZVPD single points by PySCF 2.15.1, in SMD water unless another continuum is named, on B3LYP-D4's structures, which a learned potential proposed, and with B3LYP-D4's vibrations. Any CCSD(T) is Psi4 1.11's DLPNO, with MP2's correction to the basis limit and ωB97M-V's solvation. The separate reactants are the cluster alone, and the etchant with its waters, each at 1 mol/L but for water, which is pure.", "Against eight measured equilibria, ωB97M-V's net reactions are 28 kJ/mol (109%) too favourable for the four in which HF replaces a borate's OH, and 6 (47%) off on average for the rest.", {"for": ["HF"], "about": "Against the NBS tables (Wagman et al., J. Phys. Chem. Ref. Data 11, Suppl. 2, 1982), ωB97M-V in SMD hydrates a lone HF 14 kJ/mol (43%) too weakly, and a water 4 kJ/mol (16%) too strongly, which by itself makes the side with HF too high."}], "members": [{"member": "water", "ωB97M-V": -55.1, "PBE0-D3(BJ)": -47.9, "r²SCAN-D4": -58.9, "LC-ωPBE-D3(BJ)": -51.0, "CCSD(T)": -54.7, "ωB97M-V in C-PCM": -62.5}, {"member": "HF", "ωB97M-V": -87.5, "PBE0-D3(BJ)": -78.3, "r²SCAN-D4": -92.1, "LC-ωPBE-D3(BJ)": -82.3, "CCSD(T)": -87.3, "ωB97M-V in C-PCM": -92.0}, {"member": "H₂O₂, as an oxidant", "ωB97M-V": -412.6, "PBE0-D3(BJ)": -406.2, "r²SCAN-D4": -408.1, "LC-ωPBE-D3(BJ)": -413.0, "CCSD(T)": -425.0, "ωB97M-V in C-PCM": -410.1}, {"member": "peracetic acid, as an oxidant", "ωB97M-V": -416.0, "PBE0-D3(BJ)": -407.2, "r²SCAN-D4": -402.0, "LC-ωPBE-D3(BJ)": -417.4, "CCSD(T)": -425.6, "ωB97M-V in C-PCM": -411.5}, {"member": "H₂SO₅, as an oxidant", "ωB97M-V": -434.8, "PBE0-D3(BJ)": -428.2, "r²SCAN-D4": -422.7, "LC-ωPBE-D3(BJ)": -438.7, "CCSD(T)": -444.8, "ωB97M-V in C-PCM": -431.3}], "agreement": {"margin": 4.0, "all methods": {"on_each_member's_sign": {"agree": 5, "disagree": 0}, "on_each_pair's_order": {"agree": 9, "disagree": 1}}, "PBE0-D3(BJ) against ωB97M-V": {"on_each_member's_sign": {"agree": 5, "disagree": 0}, "on_each_pair's_order": {"agree": 9, "disagree": 0, "too_close_to_tell": 1}, "mean_difference": 7.64, "mean_absolute_difference_as_percent_of_the_mean_size": 2.7, "mean_absolute_difference_in_changes_between_members_as_percent_of_their_mean_size": 0.7}, "r²SCAN-D4 against ωB97M-V": {"on_each_member's_sign": {"agree": 5, "disagree": 0}, "on_each_pair's_order": {"agree": 9, "disagree": 0, "too_close_to_tell": 1}, "mean_difference": 4.44, "mean_absolute_difference_as_percent_of_the_mean_size": 2.8, "mean_absolute_difference_in_changes_between_members_as_percent_of_their_mean_size": 4.9}, "LC-ωPBE-D3(BJ) against ωB97M-V": {"on_each_member's_sign": {"agree": 5, "disagree": 0}, "on_each_pair's_order": {"agree": 9, "disagree": 0, "too_close_to_tell": 1}, "mean_difference": 0.72, "mean_absolute_difference_as_percent_of_the_mean_size": 1.1, "mean_absolute_difference_in_changes_between_members_as_percent_of_their_mean_size": 2.2}, "CCSD(T) against ωB97M-V": {"on_each_member's_sign": {"agree": 5, "disagree": 0}, "on_each_pair's_order": {"agree": 9, "disagree": 0, "too_close_to_tell": 1}, "mean_difference": -6.28, "mean_absolute_difference_as_percent_of_the_mean_size": 2.3, "mean_absolute_difference_in_changes_between_members_as_percent_of_their_mean_size": 3.3}, "ωB97M-V in C-PCM against ωB97M-V": {"on_each_member's_sign": {"agree": 5, "disagree": 0}, "on_each_pair's_order": {"agree": 9, "disagree": 0, "too_close_to_tell": 1}, "mean_difference": -0.28, "mean_absolute_difference_as_percent_of_the_mean_size": 1.6, "mean_absolute_difference_in_changes_between_members_as_percent_of_their_mean_size": 2.9}}}]}